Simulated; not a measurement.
{"film": "RuSi", "face": "CsCl-type RuSi(110)", "precursor": "Ru(acac)3", "co_reactants": ["SiHCl3", "H2"], "abbreviations": {"Hacac": "acetylacetone (enol), C5H8O2", "acac": "acetylacetonate, C5H7O2"}, "about": "A calculated cycle of thermal atomic layer deposition (ALD), in growth on one face of the film itself, so it says nothing of nucleation on another material. Its values are calculated, and use a measurement only where they say so. The precursor and the process may never have been tried, and volatility wasn't calculated. * marks an adsorbed species, (g) a gas and (s) a solid. Formulas show which atoms are joined, and no multiple bonds.", "caveat": "In rev-vdW-DF2's tests of this slab with Cl, CO and an adatom, a finer k-mesh than the energies' moved an energy of adsorption by up to 0.03 eV (1.5%), a wider cell (where the site was the same) by 0.02 eV (1.1%), and more held layers by 0.04 eV (2.2%), where the percentages are of those energies' mean size. The film is taken to be this form of the crystal, though it may grow in another, or be amorphous.", "series": ["Thermal ALD on CsCl-type RuSi(110) with SiHCl3 and then H2, in which the metal's precursor changes", "Thermal ALD on CsCl-type RuSi(110) from Ru(acac)3, in which the co-reactant changes", "Thermal ALD from Ru(acac)3 and SiHCl3 and then H2, in which the film or its face changes"], "conditions": "Ru(acac)3 at 10 Pa for 2 s, then SiHCl3 at 100 Pa for 10 s, then H2 at 100 Pa for 10 s, each followed by 5 s in vacuum.", "method": {"slab": "The slab was cut from the crystal at rev-vdW-DF2's lattice (a = 2.931 Å), and is 6.3 Å thick, with its lowest 50% of atoms held and Ru and Si outermost. In rev-vdW-DF2 it had the lowest surface energy of 8 endings of 5 low-index faces that aren't polar, each in its smallest cell, at chemical potentials midway between those of the film's equilibria with its two neighbouring solids.", "dft": "Plane-wave PAW DFT in our DFT code. Each adsorbed fragment and each step was calculated alone on a slab about 11 to 14 Å wide. Learned potentials proposed poses and paths, and rev-vdW-DF2 gave the structures and the adsorbates' harmonic vibrations. r²SCAN+rVV10, optB88-vdW and RPBE are single points on those. optB88-vdW is close kin to rev-vdW-DF2, so their agreement shows little. RPBE has no dispersion, and can leave a molecule unbound on those structures, which acts as a false barrier to its landing, so its kinetics means little for bulky precursors.", "network": "The steps were listed by rule: the loss of each ligand, the scissions of small fragments, chosen transfers of H and of ligands, and the ways to volatile products. A step outside that list may be faster. A metal complex or silane that any of our cycles doses is taken only in the pose in which it lands, even where a step makes it on the face. Some have a form that is lower by 0.2 to about 2 eV, so such a step can be far too slow. A larger ligand breaks down only by the one or two routes that a rough search with the learned potential PET-MAD found easiest, and takes H in one order. That choice matters: for one Ru precursor, adding other cycles' carbon fragments cut the growth 7 to 600 times, and the precursor's own deposition thousands of times.", "rates": "Harmonic transition-state theory, on the adsorbates' own modes less a saddle's lowest, with those under 50 cm⁻¹ raised to that, and ideal gases with their full entropy. There's no tunnelling, and equivalent paths count once. Diffusion and a molecule's landing in its adsorbed state are assumed to have no barrier. An atom joins or leaves a solid, with no barrier, as a bare adatom. On a flat face a lone one usually lies well above the solid, so the last ligand may leave more easily at a real step or island. A metal atom can also do so with one of the face's O, as at a kink, and in a further run with one halogen. Either can give etching, which may or may not be real. Where DFT's layers of a compound film's own elements, or of Al or Zn, gather into islands, atoms also pass straight between those and the solids, which can speed etching as well as growth, though a step's values are a lone adatom's. Other atoms first have to leave theirs.", "simulation": "Our own mean-field rate equations, with 15 sites a nm² and nothing fitted to measurements, ran from the clean face for up to 100 cycles. Residues can go on building up for thousands, so even a growth that isn't marked as still changing may later fall, or stop. By-products never return, one with a metal, Si or B but no C or H leaves no faster than its vapour pressure in that functional allows (where it isn't also a reactant, and the calculated solids and 100 Pa of O2 can make it up; RPBE's is often many powers of ten above the others', and can give false etching), and the face keeps its structure. In a cycle, residues stay on top and block the face, and a solid that their chemical potentials favour is only noted. The precursor was also run by itself, on the steps that all its cycles on this face share, and once more with its metal's carbides, nitrides, oxides and phosphides free to grow and one atomic layer of the film within reach. Any carbon of its own can also become graphite, with no barrier, in a third such run, and in no other. In those three its own O, and its N except on a nitride, are crowded as its other fragments are. No other solid has a surface of its own, so the model can miss the growth of an oxide that ends a real window. The cycles ended sooner only where they repeated exactly, or were very slow to integrate. Any others are marked as still changing if their deposit varied by over 5% plus 0.005 atoms a nm² in the last 30, unless they swing. A swing's mean can depend on the time steps. The metal and each calculated compound of the film's two elements can grow, with no barrier to nucleation or to mixing, though a bare metal atom reaches a compound only through its pure solid, and one atomic layer of the earlier film can react in each cycle, or in the whole of a reactant's run by itself. Many windows rest on that depth. Si or B that nothing takes up stays adsorbed, so its dose limits itself by assumption. Bare foreign adatoms that are under 1e-20 a site name no solid, unless the face also holds islands of them, or bare carbon chains. A gas whose solids weren't calculated is assumed to have another halide's vapour pressure: RuCl3 takes RuI3's. In rev-vdW-DF2 at 300 °C, 37 pairs of one metal's like chlorides, bromides and iodides, of which at least one was under 100 Pa, differed by a mean 0.8 powers of ten (6% of the free energy of vaporisation), and Mo's and Rh's fluorides by up to 4.", "crowding": "A fragment's binding weakens as in DFT's layers of it, or of one with the same two or more atoms other than H, and steeply beyond the densest, which a small cell can make too sharp for a large ligand. Any other, and NH3, is raised by the layer's spreading pressure times its van der Waals footprint, and if it's volatile by at most its binding. Any attraction in DFT's layers is left out, unless single atoms gather into islands. A gas with a calculated vapour pressure counts as volatile above 1e-4 Pa, a sharp switch that can itself start or stop the growth. Only this cycle's own layers lend their curves, so another cycle on this face may crowd the same fragment differently. A molecule that may lie on top of the layer takes almost no room, so one that evaporates slowly can pile up past a layer. A metal complex's saddle is raised as its reactants are, and any other by the mean of its two sides. There are no hydrogen bonds between unlike species, so NH3 and H2O are hindered too much. In 5678 of our rev-vdW-DF2 calculations of a fragment or a saddle in a layer of another, made after this rule was chosen, the mean rise was 0.52 eV, and 0.80 eV by this rule, whose mean error was 0.50 eV (77% of the rises' mean size). 40% of those layers were of O, CO, Cl or F, and 75% on pure metals. A full layer can jam, since a step's products need their whole size in it, which can give a false lack of growth. Growth can be very sensitive to those sizes: making one residue 7% smaller cut one cycle's a hundredfold, and giving fragments that differ only in H their own sizes, in place of one, moved some onsets by over 200 K, in several functionals alike. The model also assumes that H crowds only H, that bare metal atoms crowd only each other, that a co-reactant's own O, N, halogen, Si, B, Al or Zn species crowd only each other (but for O beside a halide or oxide precursor), and that all the rest crowd each other. In DFT's layers those groups do crowd each other. The assumption stands in for a real layer's defects and for reactions on top of it, so the groups' amounts can add up to more than a real face holds. One further run has a single group. Where a layer was calculated in two cells, and its lone fragment binds more strongly in the wider one than in the narrower, that gain is left out, as is any smaller repulsion."}, "checks_against_measurements": ["This model missed our pass mark against published processes (70% of each outcome right, and temperatures within 50 K, better than guessing their median and 75% in order). So did an earlier version, whose cases guided its changes. It ran at its own doses, on flat faces, and is fitted to no case, but wasn't built blind to any. Growth counted, self-limited or not, at any temperature that the paper tried, unless one foreign solid stayed favoured. The figures are rev-vdW-DF2's. Its new cases are too few for a pass. Of 6 processes that grew the metal, it grew it in 3, but all of those are just old cases with one more dose. In 6 that grew an oxide or a nitride, it grew no metal, but nothing else either. For 7 precursors, its temperatures of decomposition were a mean 219 K from the published ones (42% of the absolute temperature; +162 K with its sign), or 120 K (23%; +40 K) if their carbon can become graphite, against 85 K for guessing their median. Many of the published ones are only upper bounds, and one is disputed. On the old cases, which are no test of the changes, it grew the metal in 19 of the 24 that did (RPBE in 4, and rev-vdW-DF2 in 2 if every adsorbate crowds every other), and wrongly in 3 of the 11 that didn't. It was off by 78 K (16%; +58 K) in 18 lowest reported temperatures of growth, against 47 K for guessing, and by 267 K (50%; +255 K) in 8 of decomposition, or 126 K (24%; +37 K) with graphite, against 86 K. Temperatures outside 50 to 650 °C count as those ends, and without graphite 9 of the 15 precursors didn't decompose below 650 °C. Most of the processes that grew the metal burn the ligands of Ru, Rh or Ir, and none confirms the model's growth from a chloride, or of a silicide or an aluminide.", "Against the tabulated enthalpies of 26 whole reactions of 12 precursors (halides, carbonyls and RuO₄), for each molecule of precursor, the mean absolute error was 1.57 eV (47% of the mean size) in rev-vdW-DF2, 1.59 (47%) in r²SCAN+rVV10, 1.94 (57%) in optB88-vdW and 1.76 (52%) in RPBE. Every one was too far uphill in every method, so the methods' spread doesn't show this error. VASP repeated three of them in all but RPBE, and was a further 0.05 to 0.36 eV uphill (2% to 13% of the error). In rev-vdW-DF2, 93 differences between them of over 0.3 eV (5.1 on average) were 15% off, and 95% had the right sign. So rev-vdW-DF2 missed our pass mark (0.5 eV and 15%). For 3 that burn two precursors' ligands, the mean absolute error was 5.53 eV (8.9% of the mean size) in rev-vdW-DF2, 4.46 (7.1%) in r²SCAN+rVV10, 5.67 (9.1%) in optB88-vdW and 4.88 (7.8%) in RPBE. So rev-vdW-DF2 missed our pass mark (the same).", "Against 15 barriers of small molecules on Ru, Rh, Ir and NiAl, derived from measurements (three are those of functionals that match molecular beams, one of them RPBE), the mean absolute error was 0.41 eV (46% of the mean size) in rev-vdW-DF2, 0.50 (55%) in r²SCAN+rVV10, 0.35 (39%) in optB88-vdW and 0.16 (18%) in RPBE. On average rev-vdW-DF2 put the 7 from the gas 0.56 eV (77%) too low, the 5 splittings on the surface 0.29 eV (31%) too low and the 3 recombinations 0.28 eV (22%) too high. In rev-vdW-DF2, 29 differences between them of over 0.2 eV (0.87 on average) were 58% off, and 86% had the right sign. So rev-vdW-DF2 missed our pass mark (0.2 eV and 25%, with differences under 50% off and 85% right in sign). RPBE met it. Trends between faces are barely tested. No measured case had a halogen, a precursor or a large ligand, or was on Mo or a silicide.", "Against 9 binding energies of H, O and small molecules on Ru, Rh and Ir, derived from measurements, the mean absolute error was 0.33 eV (29% of the mean size) in rev-vdW-DF2, 0.49 (43%) in r²SCAN+rVV10, 0.33 (29%) in optB88-vdW and 0.29 (25%) in RPBE. In rev-vdW-DF2, all of them were too strong. RPBE's error is mostly that of NH₃ and two alkanes, which it binds too weakly or not at all. In rev-vdW-DF2, 7 differences between them of over 0.2 eV (0.61 on average) were 25% off, and 100% had the right sign. So rev-vdW-DF2 missed our pass mark (0.2 eV and 25%, with differences under 50% off and 85% right in sign). Trends between faces are barely tested. No measured case had a halogen, a precursor or a large ligand, or was on Mo or a compound."], "this_network": {"fragments": 88, "steps": {"with a saddle": 122, "with no saddle on their lowest proposed path": 2, "with an estimated top": 4, "dropped, since a fragment of theirs falls apart by itself": 1}, "layers": 17}, "how_steps_are_given": "Each functional's list is the reaction energy and the barrier (electronic, in eV), and log10 of the rate constant per second at 200, 300 and 400 °C. All are for the bare face, and count from reactants that lie apart, so crowding changes them. A rate is the constant times each reactant's coverage, and a landing's is for one site at its dose's pressure. The bonds and the prefactor are rev-vdW-DF2's, and the prefactor goes with the electronic barrier at 300 °C. The lists of fastest steps rank only scissions, chosen transfers and desorption, and not additions or most other reverse steps, which may be faster.", "cycle": {"simulation": "rev-vdW-DF2's at 400 °C", "outcome": "self-limited growth", "its last cycle's balance for each Ru atom, to two figures, without traces but with side reactions, which an endless supply of gas can make huge": "Ru(acac)3(g) + 7800 SiHCl3(g) → 0.22 Ru2Si3(s) + 0.57 RuSi(s) + 1800 SiCl4(g) + 0.077 CH3CHO(g) + 6000 SiCl2(g) + 1.9 C2H4(g) + 5.1 C2H2(g) + 0.62 CO(g) + 1800 H2(g) + 0.17 CH4(g) + 4200 HCl(g) + 5.3 H2O(g)", "route": "One closed route along that cycle's net flows, for one unit of RuSi. Others run beside it, so its net reaction needn't be the balance. On balance this route takes up no H2.", "net": {"reaction": "Ru(acac)3(g) + 15 SiHCl3(g) → RuSi(s) + 15/2 SiCl4(g) + 13/2 SiCl2(g) + 15/2 C2H2(g) + 7/2 H2(g) + 2 HCl(g) + 6 H2O(g)", "electronic energy, and free energy at 200, 300 and 400 °C with each gas at 1 bar, in eV": {"rev-vdW-DF2": [26.64, 13.47, 10.95, 8.44], "r²SCAN+rVV10": [30.08, 16.91, 14.39, 11.88], "optB88-vdW": [27.03, 13.86, 11.34, 8.83], "RPBE": [23.79, 10.62, 8.1, 5.58]}, "agreement": "The functionals agree on the sign at 300 °C, where they differ by up to 6.29 eV, or 56% of its mean size.", "by_other_methods": {"about": "Enthalpy at 298 K, partly from measurement. The gases and the solid's free atoms are in each method, in Gaussians, with rev-vdW-DF2's vibrations. The atoms condense by their elements' measured enthalpies of sublimation (CRC Handbook, 2000), and a compound forms from its elements in rev-vdW-DF2. It has no spin–orbit coupling, whose lowering of a heavy atom would put deposition further downhill. No rate or simulation uses it. Against the tabulated enthalpies of 12 reductions of gaseous halides and oxides by H₂, the mean absolute error was 0.46 eV (20% of the mean size) in ωB97M-V, 0.55 (23%) in ωB97M(2) and 0.35 (15%) in CCSD(T). So ωB97M-V missed our pass mark (0.5 eV and 15%). On the 26 reactions by which the slabs' methods were checked, the mean absolute error was 0.72 eV (21% of the mean size) in ωB97M-V, 0.85 (25%) in ωB97M(2) and 0.32 (9.4%) in CCSD(T). On the 3 that burn ligands, the mean absolute error was 1.68 eV (2.7% of the mean size) in ωB97M-V, 1.68 (2.7%) in ωB97M(2) and 0.32 (2.1%) in CCSD(T) (on the 1 that gave a value). No scored case had Rh or Ir.", "enthalpy_at_25_°C_eV": {"ωB97M-V": 24.66, "ωB97M(2)": 25.24}}}, "doses": [{"dose": "Ru(acac)3", "sum": "Ru2Si3(s) + Ru(acac)3(g) → 3 RuSi(s) + 21/2 H2(g) + 15/2 C2* + 6 O*", "steps": [{"step": "Ru(acac)3(g) → Ru(acac)3*", "rev-vdW-DF2": [-1.25, 0.0, 3.6, 3.6, 2.8], "r²SCAN+rVV10": [-1.4, 0.0, 3.6, 3.6, 3.5], "optB88-vdW": [-1.32, 0.0, 3.6, 3.6, 3.3], "RPBE": [2.08, 2.08, -28.8, -24.9, -22.1]}, {"step": "Ru(acac)3* → Ru(acac)2* + acac*", "note": "Its top is the highest of several saddles.", "rev-vdW-DF2": [-1.48, 0.45, 8.8, 9.7, 10.3], "r²SCAN+rVV10": [-1.52, 0.36, 9.8, 10.5, 11.0], "optB88-vdW": [-1.39, 0.41, 9.3, 10.1, 10.6], "RPBE": [-1.03, 0.47, 8.7, 9.6, 10.2], "log10_prefactor": 13.7}, {"step": "Ru(acac)2* → Ru(acac)* + acac*", "note": "Its top is the highest of several saddles.", "rev-vdW-DF2": [0.38, 0.99, 2.4, 4.2, 5.4], "r²SCAN+rVV10": [0.51, 0.95, 2.9, 4.6, 5.8], "optB88-vdW": [0.32, 0.9, 3.4, 5.0, 6.2], "RPBE": [-0.53, 0.86, 3.8, 5.3, 6.4], "log10_prefactor": 12.9}, {"step": "Ru(acac)* → Ru(CH3C(O)CC(CH3)O)* + H*", "rev-vdW-DF2": [0.1, 0.99, 3.3, 4.8, 5.9], "r²SCAN+rVV10": [0.12, 1.11, 2.1, 3.8, 5.1], "optB88-vdW": [0.28, 1.03, 2.8, 4.4, 5.6], "RPBE": [0.83, 1.64, -3.6, -0.9, 1.1], "log10_prefactor": 13.5}, {"step": "Ru(CH3C(O)CC(CH3)O)* → Ru* + CH3C(O)CC(CH3)O*", "rev-vdW-DF2": [0.54, 5.3, 6.6, 7.5], "r²SCAN+rVV10": [0.51, 0.7, 4.9, 6.2, 7.1], "optB88-vdW": [0.28, 0.36, 8.4, 9.1, 9.6], "RPBE": [0.32, 0.63, 5.6, 6.8, 7.6], "log10_prefactor": 12.3}, {"step": "acac* → CH3C(O)CC(CH3)O* + H*", "times": "2", "rev-vdW-DF2": [-0.08, 0.59, 8.6, 9.5, 10.1], "r²SCAN+rVV10": [0.0, 0.64, 8.0, 9.0, 9.7], "optB88-vdW": [-0.17, 0.62, 8.2, 9.2, 9.9], "RPBE": [-0.27, 0.44, 10.2, 10.8, 11.3], "log10_prefactor": 14.7}, {"step": "CH3C(O)CC(CH3)O* → CH3CCC(CH3)O* + O*", "times": "3", "rev-vdW-DF2": [-0.03, 1.03, 2.1, 3.8, 5.1], "r²SCAN+rVV10": [-0.16, 0.92, 3.2, 4.8, 5.9], "optB88-vdW": [0.05, 1.18, 0.5, 2.5, 4.0], "RPBE": [0.46, 1.62, -4.2, -1.3, 0.7], "log10_prefactor": 12.9}, {"step": "CH3CCC(CH3)O* → CH3C(O)CCCH2* + H*", "times": "3", "rev-vdW-DF2": [0.38, 0.73, 6.2, 7.3, 8.1], "r²SCAN+rVV10": [0.28, 0.63, 7.2, 8.2, 8.9], "optB88-vdW": [0.54, 0.92, 4.2, 5.7, 6.8], "RPBE": [0.58, 0.93, 4.1, 5.6, 6.7], "log10_prefactor": 13.8}, {"step": "CH3C(O)CCCH2* → CH3CCCCH2* + O*", "times": "3", "rev-vdW-DF2": [0.41, 1.15, 1.4, 3.5, 4.9], "r²SCAN+rVV10": [0.35, 1.17, 1.2, 3.3, 4.8], "optB88-vdW": [0.39, 1.1, 2.0, 4.0, 5.4], "RPBE": [0.72, 0.8, 3.0, 4.5], "log10_prefactor": 13.6}, {"step": "CH3CCCCH2* → CH2CCCCH2* + H*", "times": "3", "rev-vdW-DF2": [0.32, 0.78, 5.7, 6.9, 7.8], "r²SCAN+rVV10": [0.28, 0.78, 5.7, 6.9, 7.8], "optB88-vdW": [0.38, 0.89, 4.5, 6.0, 7.0], "RPBE": [0.49, 0.94, 4.0, 5.5, 6.6], "log10_prefactor": 13.8}, {"step": "CH2CCCCH2* → CH2CC* + CH2C*", "times": "3", "rev-vdW-DF2": [-0.22, 0.8, 5.4, 6.8, 7.9], "r²SCAN+rVV10": [-0.19, 0.91, 4.2, 5.9, 7.0], "optB88-vdW": [-0.29, 0.74, 6.0, 7.4, 8.3], "RPBE": [-0.34, 0.67, 6.8, 8.0, 8.9], "log10_prefactor": 13.9}, {"step": "CH2CC* → CH2C* + C*", "times": "3", "rev-vdW-DF2": [0.08, 1.48, -3.0, -0.3, 1.6], "r²SCAN+rVV10": [-0.04, 1.4, -2.2, 0.3, 2.1], "optB88-vdW": [0.13, 1.59, -4.2, -1.3, 0.7], "RPBE": [0.53, 1.86, -7.1, -3.7, -1.3], "log10_prefactor": 12.6}, {"step": "CH2C* → CHC* + H*", "times": "6", "rev-vdW-DF2": [0.85, 1.44, -0.5, 2.0, 3.7], "r²SCAN+rVV10": [0.84, 1.44, -0.5, 2.0, 3.7], "optB88-vdW": [0.92, 1.54, -1.6, 1.1, 2.9], "RPBE": [0.91, 1.51, -1.3, 1.3, 3.2], "log10_prefactor": 14.6}, {"step": "CHC* → C2* + H*", "times": "6", "rev-vdW-DF2": [0.86, 1.57, -2.7, 0.1, 2.0], "r²SCAN+rVV10": [0.96, 1.71, -4.2, -1.2, 0.9], "optB88-vdW": [0.74, 1.4, -0.9, 1.5, 3.2], "RPBE": [0.86, 1.6, -3.0, -0.2, 1.7], "log10_prefactor": 13.8}, {"step": "2 C* → C2*", "times": "3/2", "note": "Its top isn't a converged saddle, but is held where a learned potential's was.", "rev-vdW-DF2": [-0.04, 0.5, 2.7, 4.3], "r²SCAN+rVV10": [0.17, 1.46, -2.1, 0.6, 2.5], "optB88-vdW": [-0.14, 1.2, 0.7, 2.9, 4.4], "RPBE": [-0.55, 1.02, 2.6, 4.4, 5.7], "log10_prefactor": 13.4}, {"step": "2 H* → H2*", "times": "21/2", "rev-vdW-DF2": [0.1, 0.2, 10.9, 11.2, 11.5], "r²SCAN+rVV10": [0.07, 0.17, 11.2, 11.5, 11.7], "optB88-vdW": [0.12, 0.24, 10.4, 10.8, 11.2], "RPBE": [0.05, 0.16, 11.3, 11.6, 11.8], "log10_prefactor": 12.9}, {"step": "H2* → H2(g)", "times": "21/2", "rev-vdW-DF2": [0.35, 0.35, 11.5, 12.1, 12.4], "r²SCAN+rVV10": [0.48, 0.48, 10.1, 10.9, 11.4], "optB88-vdW": [0.26, 0.26, 12.5, 12.8, 13.1], "RPBE": [0.13, 0.13, 13.0, 13.1, 13.1], "log10_prefactor": 15.1}, {"step": "Ru* → Ru(s)", "reaction_energy_eV": {"rev-vdW-DF2": -1.86, "r²SCAN+rVV10": -1.65, "optB88-vdW": -1.77, "RPBE": -1.63}}, {"step": "Ru2Si3(s) → 2 RuSi(s) + Si*", "times": "3/2", "reaction_energy_eV": {"rev-vdW-DF2": 0.74, "r²SCAN+rVV10": 0.75, "optB88-vdW": 0.87, "RPBE": 0.83}}, {"step": "2/3 Ru(s) + Si* → 1/3 Ru2Si3(s)", "times": "3/2", "reaction_energy_eV": {"rev-vdW-DF2": -1.12, "r²SCAN+rVV10": -1.31, "optB88-vdW": -1.09, "RPBE": -1.26}}]}, {"dose": "SiHCl3", "sum": "15 SiHCl3(g) + 15/2 C2* → 15/2 SiCl4(g) + 13/2 SiCl2(g) + SiCl2* + 15/2 C2H2(g)", "steps": [{"step": "SiHCl3(g) → SiHCl3*", "times": "15", "rev-vdW-DF2": [-0.39, 0.0, 4.8, 4.8, 4.6], "r²SCAN+rVV10": [-0.52, 0.0, 4.8, 4.8, 4.8], "optB88-vdW": [-0.43, 0.0, 4.8, 4.8, 4.8], "RPBE": [0.53, 0.53, -4.4, -3.2, -2.3]}, {"step": "SiHCl3* → SiCl3* + H*, with no saddle by assumption", "times": "15", "note": "Many starts of SiHCl3* fell apart as they relaxed on the learned potential PET-MAD, so the simulation lets it split and rejoin with no saddle, beside any path that has one. DFT didn't test that.", "reaction_energy_eV": {"rev-vdW-DF2": -1.3, "r²SCAN+rVV10": -1.28, "optB88-vdW": -1.22, "RPBE": -1.13}}, {"step": "SiCl3* → SiCl2* + Cl*", "times": "15/2", "rev-vdW-DF2": [0.38, 0.8, 4.7, 6.2, 7.2], "r²SCAN+rVV10": [0.47, 0.9, 3.7, 5.3, 6.5], "optB88-vdW": [0.44, 0.8, 4.7, 6.2, 7.3], "RPBE": [0.43, 0.81, 4.7, 6.2, 7.2], "log10_prefactor": 13.2}, {"step": "SiCl3* + Cl* → SiCl4*", "times": "15/2", "note": "Its top is the highest of several saddles.", "rev-vdW-DF2": [1.08, 1.71, -5.8, -2.6, -0.4], "r²SCAN+rVV10": [1.01, 1.73, -6.0, -2.8, -0.5], "optB88-vdW": [0.97, 1.69, -5.6, -2.4, -0.2], "RPBE": [0.61, 1.72, -5.9, -2.7, -0.4], "log10_prefactor": 12.5}, {"step": "SiCl4* → SiCl4(g)", "times": "15/2", "rev-vdW-DF2": [0.42, 0.42, 11.8, 12.4, 12.8], "r²SCAN+rVV10": [0.52, 0.52, 10.7, 11.4, 11.9], "optB88-vdW": [0.51, 0.51, 10.8, 11.6, 12.1], "RPBE": [-0.4, 0.0, 13.0, 13.1, 13.1], "log10_prefactor": 16.0}, {"step": "SiCl2* → SiCl2(g)", "times": "13/2", "rev-vdW-DF2": [2.54, 2.54, -9.3, -4.8, -1.6], "r²SCAN+rVV10": [2.88, 2.88, -12.9, -7.7, -4.1], "optB88-vdW": [2.48, 2.48, -8.6, -4.2, -1.1], "RPBE": [1.82, 1.82, -1.5, 1.6, 3.8], "log10_prefactor": 17.6}, {"step": "C2* + H* → CHC*", "times": "15/2", "rev-vdW-DF2": [-0.86, 0.71, 5.2, 6.5, 7.4], "r²SCAN+rVV10": [-0.96, 0.75, 4.8, 6.1, 7.1], "optB88-vdW": [-0.74, 0.66, 5.7, 6.9, 7.7], "RPBE": [-0.86, 0.74, 4.8, 6.2, 7.1], "log10_prefactor": 12.7}, {"step": "CHC* + H* → C2H2*", "times": "15/2", "rev-vdW-DF2": [-0.38, 0.8, 4.3, 5.7, 6.8], "r²SCAN+rVV10": [-0.42, 0.88, 3.4, 5.0, 6.2], "optB88-vdW": [-0.45, 0.82, 4.1, 5.6, 6.6], "RPBE": [-0.46, 0.81, 4.2, 5.7, 6.7], "log10_prefactor": 12.8}, {"step": "C2H2* → C2H2(g)", "times": "15/2", "rev-vdW-DF2": [1.87, 1.87, -1.9, 1.5, 3.8], "r²SCAN+rVV10": [2.08, 2.08, -4.2, -0.4, 2.2], "optB88-vdW": [1.77, 1.77, -0.8, 2.3, 4.5], "RPBE": [1.11, 1.11, 6.2, 8.1, 9.5], "log10_prefactor": 17.9}]}, {"dose": "H2", "sum": "2 RuSi(s) + SiCl2* + 7 H2(g) + 6 O* → Ru2Si3(s) + 2 HCl(g) + 6 H2O(g)", "steps": [{"step": "SiCl2* → SiCl* + Cl*", "rev-vdW-DF2": [0.42, 0.55, 6.7, 7.8, 8.5], "r²SCAN+rVV10": [0.42, 0.59, 6.4, 7.5, 8.2], "optB88-vdW": [0.49, 0.58, 6.4, 7.5, 8.2], "RPBE": [0.52, 5.6, 6.9, 7.7], "log10_prefactor": 12.6}, {"step": "H2(g) → H2*", "times": "7", "rev-vdW-DF2": [-0.35, 0.0, 5.8, 5.7, 5.7], "r²SCAN+rVV10": [-0.48, 0.0, 5.8, 5.7, 5.7], "optB88-vdW": [-0.26, 0.0, 5.8, 5.7, 5.7], "RPBE": [-0.13, 0.0, 4.9, 4.8, 4.8]}, {"step": "SiCl* → Cl* + Si*", "rev-vdW-DF2": [0.71, 0.82, 3.9, 5.4, 6.5], "r²SCAN+rVV10": [0.86, 0.99, 2.1, 4.0, 5.2], "optB88-vdW": [0.72, 0.79, 4.2, 5.7, 6.7], "RPBE": [1.0, 1.05, 1.4, 3.4, 4.7], "log10_prefactor": 12.6}, {"step": "H2* → 2 H*", "times": "7", "rev-vdW-DF2": [-0.1, 0.09, 12.7, 12.8, 12.8], "r²SCAN+rVV10": [-0.07, 0.09, 12.7, 12.8, 12.8], "optB88-vdW": [-0.12, 0.12, 12.4, 12.5, 12.6], "RPBE": [-0.05, 0.1, 12.6, 12.7, 12.8], "log10_prefactor": 13.6}, {"step": "Cl* + H* → HCl*", "times": "2", "rev-vdW-DF2": [0.74, 0.8, 4.9, 6.3, 7.3], "r²SCAN+rVV10": [0.75, 0.88, 4.0, 5.6, 6.6], "optB88-vdW": [0.72, 0.8, 4.8, 6.2, 7.2], "RPBE": [0.59, 0.74, 5.5, 6.8, 7.7], "log10_prefactor": 13.3}, {"step": "HCl* → HCl(g)", "times": "2", "rev-vdW-DF2": [0.25, 0.25, 11.9, 12.2, 12.4], "r²SCAN+rVV10": [0.33, 0.33, 11.1, 11.6, 11.9], "optB88-vdW": [0.25, 0.25, 11.9, 12.2, 12.4], "RPBE": [-0.18, 0.0, 13.0, 13.1, 13.1], "log10_prefactor": 14.5}, {"step": "H* + O* → OH*", "times": "12", "rev-vdW-DF2": [0.05, 1.22, 0.3, 2.6, 4.1], "r²SCAN+rVV10": [0.17, 1.32, -0.7, 1.7, 3.4], "optB88-vdW": [-0.07, 1.26, -0.1, 2.2, 3.8], "RPBE": [-0.31, 0.5, 2.7, 4.2], "log10_prefactor": 13.3}, {"step": "2 OH* → H2O* + O*", "times": "6", "rev-vdW-DF2": [0.14, 0.44, 7.5, 8.1, 8.6], "r²SCAN+rVV10": [-0.05, 0.35, 8.4, 8.9, 9.2], "optB88-vdW": [0.41, 0.69, 4.9, 6.0, 6.7], "RPBE": [0.48, 0.83, 3.3, 4.7, 5.7], "log10_prefactor": 12.0}, {"step": "H2O* → H2O(g)", "times": "6", "rev-vdW-DF2": [0.44, 0.44, 10.8, 11.4, 11.8], "r²SCAN+rVV10": [0.56, 0.56, 9.5, 10.3, 10.9], "optB88-vdW": [0.43, 0.43, 10.9, 11.5, 11.9], "RPBE": [0.06, 0.06, 13.0, 13.1, 13.1], "log10_prefactor": 15.3}, {"step": "2 RuSi(s) + Si* → Ru2Si3(s)", "reaction_energy_eV": {"rev-vdW-DF2": -0.74, "r²SCAN+rVV10": -0.75, "optB88-vdW": -0.87, "RPBE": -0.83}}]}]}, "competing_reactions": {"fastest_steps_of_each_reactant_and_ligand": {"Ru(acac)3*": [{"step": "Ru(acac)3* → Ru(acac)3(g)", "rev-vdW-DF2": [1.25, 1.25, 10.1, 12.3, 13.1], "r²SCAN+rVV10": [1.4, 1.4, 8.4, 11.0, 12.7], "optB88-vdW": [1.32, 1.32, 9.3, 11.7, 13.1], "RPBE": [-2.08, 0.0, 13.0, 13.1, 13.1], "log10_prefactor": 23.3}, {"step": "Ru(acac)3* → Ru(acac)2* + acac*", "values": "as above"}, {"step": "Ru(acac)3* → Ru(CH3C(O)CC(CH3)O)(acac)2* + H*", "rev-vdW-DF2": [-1.22, 0.84, 6.3, 7.6, 8.6], "r²SCAN+rVV10": [-1.28, 0.92, 5.4, 6.9, 8.0], "optB88-vdW": [-1.29, 0.88, 5.8, 7.2, 8.3], "RPBE": [-0.96, 0.88, 5.8, 7.3, 8.3], "log10_prefactor": 15.0}], "SiHCl3*": [{"step": "SiHCl3* → SiHCl3(g)", "rev-vdW-DF2": [0.39, 0.39, 12.4, 13.0, 13.1], "r²SCAN+rVV10": [0.52, 0.52, 11.0, 11.8, 12.3], "optB88-vdW": [0.43, 0.43, 12.1, 12.7, 13.0], "RPBE": [-0.53, 0.0, 13.0, 13.1, 13.1], "log10_prefactor": 16.4}, {"step": "SiHCl3* → SiCl3* + H*", "note": "Its top isn't a converged saddle, but is held where a learned potential's was.", "rev-vdW-DF2": [-1.3, 0.03, 11.9, 11.9, 12.0], "r²SCAN+rVV10": [-1.28, 0.07, 11.5, 11.6, 11.7], "optB88-vdW": [-1.22, 0.0, 12.2, 12.2, 12.2], "RPBE": [-1.13, 0.0, 13.0, 13.1, 13.1], "log10_prefactor": 12.2}, {"step": "SiHCl3* → SiHCl2* + Cl*", "note": "Its top is the highest of several saddles.", "rev-vdW-DF2": [-1.06, 0.62, 5.7, 6.9, 7.7], "r²SCAN+rVV10": [-1.02, 0.69, 5.0, 6.3, 7.2], "optB88-vdW": [-0.92, 0.66, 5.3, 6.5, 7.4], "RPBE": [-0.87, 0.96, 2.1, 3.9, 5.1], "log10_prefactor": 12.3}], "H2*": [{"step": "H2* → 2 H*", "values": "as above"}, {"step": "H2* → H2(g)", "values": "as above"}], "acac*": [{"step": "acac* → CH3C(O)CC(CH3)O* + H*", "values": "as above"}]}, "the_precursor_alone": {"about": "One dose and purge of the precursor on the clean face at 400 °C, in rev-vdW-DF2's simulation.", "gases_given_off_less_taken_up_per_nm2": {"H2(g)": 2.7, "Ru(acac)3(g)": -0.27, "CO(g)": 0.031, "CH3CHO(g)": 0.027, "C2H2(g)": 0.025}, "left_on_each_nm2": {"C2*": 1.7, "O*": 1.5, "C*": 0.45}, "one_of_its_routes": "3 RuSi(s) + Ru(acac)3(g) → Ru4Si3(s) + 21/2 H2(g) + 15/2 C2* + 6 O*", "steps": [{"step": "Ru(acac)3(g) → Ru(acac)3*", "values": "as above"}, {"step": "Ru(acac)3* → Ru(acac)2* + acac*", "values": "as above"}, {"step": "Ru(acac)2* → Ru(acac)* + acac*", "values": "as above"}, {"step": "Ru(acac)* → Ru(CH3C(O)CC(CH3)O)* + H*", "values": "as above"}, {"step": "Ru(CH3C(O)CC(CH3)O)* → Ru* + CH3C(O)CC(CH3)O*", "values": "as above"}, {"step": "acac* → CH3C(O)CC(CH3)O* + H*", "times": "2", "values": "as above"}, {"step": "CH3C(O)CC(CH3)O* → CH3CCC(CH3)O* + O*", "times": "3", "values": "as above"}, {"step": "CH3CCC(CH3)O* → CH3C(O)CCCH2* + H*", "times": "3", "values": "as above"}, {"step": "CH3C(O)CCCH2* → CH3CCCCH2* + O*", "times": "3", "values": "as above"}, {"step": "CH3CCCCH2* → CH2CCCCH2* + H*", "times": "3", "values": "as above"}, {"step": "CH2CCCCH2* → CH2CC* + CH2C*", "times": "3", "values": "as above"}, {"step": "CH2CC* → CH2C* + C*", "times": "3", "values": "as above"}, {"step": "CH2C* → CHC* + H*", "times": "6", "values": "as above"}, {"step": "CHC* → C2* + H*", "times": "6", "values": "as above"}, {"step": "2 C* → C2*", "times": "3/2", "values": "as above"}, {"step": "2 H* → H2*", "times": "21/2", "values": "as above"}, {"step": "H2* → H2(g)", "times": "21/2", "values": "as above"}, {"step": "Ru* → Ru(s)", "values": "as above"}, {"step": "4 RuSi(s) → Ru4Si3(s) + Si*", "times": "3/4", "reaction_energy_eV": {"rev-vdW-DF2": 1.35, "r²SCAN+rVV10": 1.62, "optB88-vdW": 1.16, "RPBE": 1.5}}, {"step": "4/3 Ru(s) + Si* → 1/3 Ru4Si3(s)", "times": "3/4", "reaction_energy_eV": {"rev-vdW-DF2": -1.29, "r²SCAN+rVV10": -1.57, "RPBE": -1.47}}]}, "by_thermodynamics": {"about": "Each reactant's most favourable overall reaction by itself or with the film, whatever its rate, among the calculated solids and this network's gases, by rev-vdW-DF2's free energy at 300 °C.", "Ru(acac)3": {"reaction": "3 RuSi(s) + Ru(acac)3(g) → 3 SiO2(s) + 4 Ru(s) + 39/4 C(s) + 21/4 CH4(g)", "electronic energy, and free energy at 200, 300 and 400 °C with each gas at 1 bar, in eV": {"rev-vdW-DF2": [-15.45, -17.51, -17.87, -18.21], "r²SCAN+rVV10": [-16.21, -18.27, -18.63, -18.97], "optB88-vdW": [-16.52, -18.58, -18.94, -19.27], "RPBE": [-13.16, -15.22, -15.58, -15.92]}, "agreement": "The functionals agree on the sign at 300 °C, where they differ by up to 3.36 eV, or 19% of its mean size."}, "SiHCl3": {"reaction": "1/2 RuSi(s) + SiHCl3(g) → 1/4 Ru2Si3(s) + 3/4 SiCl4(g) + 1/2 H2(g)", "electronic energy, and free energy at 200, 300 and 400 °C with each gas at 1 bar, in eV": {"rev-vdW-DF2": [-0.15, -0.22, -0.23, -0.24], "r²SCAN+rVV10": [-0.12, -0.19, -0.2, -0.21], "optB88-vdW": [-0.15, -0.21, -0.22, -0.23], "RPBE": [-0.06, -0.13, -0.13, -0.14]}, "agreement": "The functionals agree on the sign at 300 °C, where they differ by up to 0.10 eV, or 51% of its mean size."}, "H2": "none"}, "decomposition_in_the_gas": {"method": "Single points in Gaussian bases in our DFT code, on PBE0-D3(BJ) structures, for the single steps that a search with the learned potential OrbMol-v2 found likeliest. Saddles have transition-state theory's rates, and bonds that break without one a ceiling, from rejoining at every collision. The rates are for 10 Pa of the vapour in 100 Pa of N2, and are forward ones alone, so less is lost where the products rejoin. Surfaces, chains and routes of several steps aren't counted, and can be far faster. Against 5 measured rates of silanes' and aluminium alkyls' eliminations at high pressure, the rates were off by a mean factor of 18.1 in ωB97M-V, 19.8 in PBE0-D3(BJ) and 86.0 in r²SCAN-D4. As free-energy barriers, in ωB97M-V, 8 differences between them of over 0.2 eV (0.68 on average) were 29% off, and 100% had the right sign. So ωB97M-V missed our pass mark (tenfold, with differences under 50% off and 85% right in sign). No transition metal's rate was checked, nor the slowing at low pressure. These rates aren't in the simulation.", "Ru(acac)3": {"fastest_at_400_°C": "Ru(acac)3 → Ru(CH3C(O)CHCO)(acac)2 + CH3", "log10 of a ceiling on the calculated channels' forward rate per second at 200, 300 and 400 °C": {"ωB97M-V": [-11.2, -6.0, -2.2], "PBE0-D3(BJ)": [-10.8, -5.5, -1.7], "r²SCAN-D4": [-7.6, -3.1, 0.1], "ωB97M(2)": [-9.3, -4.5, -1.1]}}, "SiHCl3": {"fastest_at_400_°C": "SiHCl3 → SiCl2 + HCl", "log10 of the calculated channels' forward rate per second at 200, 300 and 400 °C": {"ωB97M-V": [-18.0, -12.5, -8.6], "PBE0-D3(BJ)": [-16.2, -11.0, -7.4], "r²SCAN-D4": [-15.6, -10.5, -7.0], "ωB97M(2)": [-18.8, -13.1, -9.2], "CCSD(T)": [-18.4, -12.8, -8.9]}}, "H2": {"fastest_at_400_°C": "H2 → 2 H", "log10 of a ceiling on the calculated channels' forward rate per second at 200, 300 and 400 °C": {"ωB97M-V": [-39.8, -31.6, -25.8], "PBE0-D3(BJ)": [-38.0, -30.1, -24.5], "r²SCAN-D4": [-39.4, -31.3, -25.6], "ωB97M(2)": [-39.8, -31.6, -25.8], "CCSD(T)": [-40.2, -31.9, -26.1]}}}}, "simulated_growth": {"about": "Simulated every 25 °C. Growth is the metal's atoms a nm² in the last cycle, and counts from 0.15. It's unlimited, as in chemical vapour deposition, if it's over 30 or if a dose of the precursor by itself still deposits over a quarter as much after 200 to 1,900 s of it, on the shared steps, which lack any traps or routes that this cycle's add. That deposit may then still be changing, by tenfold or more. What one reactant deposits otherwise is named at about that share, and etching is a net loss of the metal. Such rates assume an endless supply of gas. Self-limited growth needn't be saturated, since the cycle may clear the residues that stop a reactant by itself. A window is where growth is self-limited, the metal's share of the deposit is within 9 at.% of the film's, the precursor doesn't go on depositing with its residues, and no foreign solid is named. One is named only if it's favoured at the end of every dose (in unlimited growth, of the precursor's), among the elements and the incomplete set of compounds, nearly all binary, that were calculated. The face also has to hold over one atom a nm² of each of its foreign elements, even if only in whole ligands, so a solid may be favoured within a window too. Of several, the one that gains most for each of its atoms is named, though another may be more stable. All four functionals put every checked deposition from a halide, a carbonyl or RuO4 too far uphill, by about half of its enthalpy's mean size, so a lack of growth, or etching, may be false even where they agree.", "doubt": "At 400 and 550 to 650 °C in rev-vdW-DF2; 475 to 500 °C in r²SCAN+rVV10 the deposit's ratio of Si to Ru is over an eighth off 1, so some or all of it is another silicide or the metal, though it counts as RuSi. The precursor's carbon has no sink in the model's main runs, so any that stays shuts the face, and limits the growth by assumption. A lack of deposition by the precursor alone, or a window's upper end, is therefore no sign that it's stable. In the other limit, if its carbon can also become graphite with no barrier, which may be too easy, the precursor alone still stops up to 650 °C in rev-vdW-DF2. Other residues, or fragments that don't reach bare C, can still shut the face, so that is no sign of stability either. In rev-vdW-DF2 at 250 to 375 °C a dose converts or removes nearly all of the main solid in the one layer within reach, so with a deeper reach it might go on. Near or below the simulated amounts of O*, DFT's layers rebuild the face or react, so their saturation is unsure, and a real face may go on reacting.", "rev-vdW-DF2": {"outcomes": {"50 to 225 °C": "no growth of RuSi, with solid SiO2 favoured", "250 °C": "no growth of RuSi, with solid SiO2 favoured; a dose converts or removes nearly all of the main solid within reach, so the amounts may depend on that assumed depth", "275 to 350 °C": "self-limited growth, off the film's composition, with solid SiO2 favoured; a dose converts or removes nearly all of the main solid within reach, so the amounts may depend on that assumed depth", "375 °C": "self-limited growth, with solid SiO2 favoured; a dose converts or removes nearly all of the main solid within reach, so the amounts may depend on that assumed depth", "400 to 550 °C": "self-limited growth", "575 to 625 °C": "self-limited growth; a dose converts or removes nearly all of the main solid within reach, so the amounts may depend on that assumed depth", "650 °C": "self-limited growth"}, "°C": [100, 150, 200, 250, 300, 350, 400], "Ru in a cycle": [0, 0, 0.0095, 0.081, 0.27, 0.29, 0.23], "Si in a cycle": [0, 0, 0.014, 0.12, 0.4, 0.43, 0.29], "Ru from the precursor alone, with no sink for its carbon": [0, 0, 0, 0, 0, 0, 0], "Ru from the precursor alone, if its residues can form solids, and its carbon graphite, with no barrier": [0, 0, 0, 0, 0, 0, 0], "C left in broken ligands by its first dose": [11, 12, 9.3, 9.0, 7.7, 5.4, 3.9], "at_250_°C_where_the_cycles_give_no_growth": {"left_on_each_nm2": {"O*": 11, "Si*": 0.23}, "most_limiting_step": "H* + O* → OH*, in the dose and purge of H2. Its barrier on the bare face is 1.22 eV. Made ten times faster both ways, it raises the growth a few cycles later from 0.081 to 0.28, the most of 37 tried that pile up no residue. Over the last 20 of 200 more cycles the mean growth is 0.28 with that haste, and 0.081 without."}}, "r²SCAN+rVV10": {"outcomes": {"50 to 300 °C": "no growth of RuSi, with solid SiO2 favoured", "325 °C": "self-limited growth, off the film's composition, with solid SiO2 favoured", "350 to 375 °C": "self-limited growth, off the film's composition, with solid SiO2 favoured; a dose converts or removes nearly all of the main solid within reach, so the amounts may depend on that assumed depth", "400 to 450 °C": "self-limited growth, with solid SiO2 favoured; a dose converts or removes nearly all of the main solid within reach, so the amounts may depend on that assumed depth", "475 °C": "self-limited growth; a dose converts or removes nearly all of the main solid within reach, so the amounts may depend on that assumed depth", "500 to 650 °C": "self-limited growth"}, "°C": [100, 150, 200, 250, 300, 350, 400], "Ru in a cycle": [0, 0, 0, 0.025, 0.13, 0.26, 0.28], "Si in a cycle": [0.017, 0, 0, 0.038, 0.2, 0.38, 0.4], "Ru from the precursor alone, with no sink for its carbon": [0, 0, 0, 0, 0, 0, 0], "Ru from the precursor alone, if its residues can form solids, and its carbon graphite, with no barrier": [0, 0, 0, 0, 0.011, 0, 0], "C left in broken ligands by its first dose": [13, 13, 8.6, 8.8, 8.7, 7.1, 5.5], "at_300_°C_where_the_cycles_give_no_growth": {"left_on_each_nm2": {"O*": 8.6, "Si*": 2.6}, "most_limiting_step": "H* + O* → OH*, in the dose and purge of H2. Its barrier on the bare face is 1.32 eV. Made ten times faster both ways, it raises the growth a few cycles later from 0.13 to 0.27, the most of 49 tried that pile up no residue. Over the last 20 of 200 more cycles the mean growth is 0.27 with that haste, and 0.13 without."}}, "optB88-vdW": {"outcomes": {"50 to 225 °C": "no growth of RuSi, with solid SiO2 favoured", "250 to 350 °C": "no growth of RuSi, with solid SiO2 favoured; a dose converts or removes nearly all of the main solid within reach, so the amounts may depend on that assumed depth", "375 to 425 °C": "no growth of RuSi, with solid SiO2 favoured", "450 to 500 °C": "self-limited growth, off the film's composition, with solid SiO2 favoured", "525 to 650 °C": "self-limited growth, off the film's composition"}, "°C": [100, 150, 200, 250, 300, 350, 400], "Ru in a cycle": [0, 0, 0, 0, 0.0095, 0.043, 0.1], "Si in a cycle": [0.036, 0, 0, 0, 0.011, 0.043, 0.033], "Ru from the precursor alone, with no sink for its carbon": [0, 0, 0, 0, 0, 0, 0], "Ru from the precursor alone, if its residues can form solids, and its carbon graphite, with no barrier": [0, 0, 0.0057, 0, 0, 0.0056, 0], "still_changing_in_the_last_cycle": "275 °C", "C left in broken ligands by its first dose": [12, 11, 8.6, 8.8, 9.0, 8.0, 6.3], "at_400_°C_where_the_cycles_give_no_growth": {"left_on_each_nm2": {"O*": 8.6}, "most_limiting_step": "2 OH* → H2O* + O*, in the dose and purge of H2. Its barrier on the bare face is 0.69 eV. Made ten times faster both ways, it raises the growth a few cycles later from 0.1 to 0.23, the most of 41 tried that pile up no residue. Over the last 20 of 200 more cycles the mean growth is 0.23 with that haste, and 0.1 without."}}, "RPBE": {"outcomes": {"50 to 650 °C": "no growth of RuSi"}, "°C": [100, 150, 200, 250, 300, 350, 400], "Ru in a cycle": [0, 0, 0, 0, 0, 0, 0], "Si in a cycle": [0, 0, 0, 0, 0, -0.03, -0.1], "Ru from the precursor alone, with no sink for its carbon": [0, 0, 0, 0, 0, 0, 0], "Ru from the precursor alone, if its residues can form solids, and its carbon graphite, with no barrier": [0, 0, 0, 0, 0, 0, 0], "still_changing_in_the_last_cycle": "425 °C", "where_the_film_loses_almost_only_Si,_which_can't_last": "325 to 400 °C", "C left in broken ligands by its first dose": [0, 0, 0, 0, 0, 0, 0], "at_400_°C_where_the_cycles_give_no_growth": {"left_on_each_nm2": {}}}, "rev-vdW-DF2, if every adsorbate crowds every other": {"50 to 75 °C": "no growth of RuSi", "100 to 275 °C": "no growth of RuSi, with solid SiO2 favoured", "300 °C": "self-limited growth, with solid SiO2 favoured", "325 to 375 °C": "self-limited growth, with solid SiO2 favoured; a dose converts or removes nearly all of the main solid within reach, so the amounts may depend on that assumed depth", "400 to 550 °C": "self-limited growth", "575 to 625 °C": "self-limited growth; a dose converts or removes nearly all of the main solid within reach, so the amounts may depend on that assumed depth", "650 °C": "self-limited growth"}, "rev-vdW-DF2, if a metal atom can join or leave the film with one halogen, as at a kink": {"50 to 225 °C": "no growth of RuSi, with solid SiO2 favoured", "250 °C": "no growth of RuSi, with solid SiO2 favoured; a dose converts or removes nearly all of the main solid within reach, so the amounts may depend on that assumed depth", "275 to 350 °C": "self-limited growth, off the film's composition, with solid SiO2 favoured; a dose converts or removes nearly all of the main solid within reach, so the amounts may depend on that assumed depth", "375 °C": "self-limited growth, with solid SiO2 favoured; a dose converts or removes nearly all of the main solid within reach, so the amounts may depend on that assumed depth", "400 to 550 °C": "self-limited growth", "575 to 625 °C": "self-limited growth; a dose converts or removes nearly all of the main solid within reach, so the amounts may depend on that assumed depth", "650 °C": "self-limited growth"}}, "one_simulated_cycle": {"about": "Cycle 23 of rev-vdW-DF2's simulation at 400 °C, on each nm². Only the largest amounts are given.", "doses": [{"dose": "Ru(acac)3", "gases_given_off_less_taken_up": {"H2(g)": 2.4, "Ru(acac)3(g)": -0.23, "CO(g)": 0.041, "C2H2(g)": 0.02, "CH3CHO(g)": 0.018}, "left_after_its_purge": {"O*": 2.2, "C2*": 1.5, "C*": 0.43}, "change_in_solids": {"RuSi(s)": 0.7, "Ru2Si3(s)": -0.23}}, {"dose": "SiHCl3", "gases_given_off_less_taken_up": {"SiHCl3(g)": -1800, "SiCl2(g)": 1400, "HCl(g)": 980, "H2(g)": 430, "SiCl4(g)": 420, "C2H2(g)": 1.2, "CO(g)": 0.1}, "left_after_its_purge": {"O*": 2.1, "Cl*": 1.9, "SiCl3*": 1.2, "C*": 0.55, "SiCl2*": 0.24, "C2*": 0.21}, "change_in_solids": {"RuSi(s)": 2.3, "Ru2Si3(s)": -1.2}}, {"dose": "H2", "gases_given_off_less_taken_up": {"HCl(g)": 6.1, "H2(g)": -5.3, "H2O(g)": 1.2, "C2H4(g)": 0.46, "CH4(g)": 0.041}, "left_after_its_purge": {"O*": 0.83}, "change_in_solids": {"RuSi(s)": -2.9, "Ru2Si3(s)": 1.4}}]}, "simulated_window_up_to_400_°C": {"rev-vdW-DF2": "400 °C", "r²SCAN+rVV10": "none", "optB88-vdW": "none", "RPBE": "none", "agreement": "The functionals disagree on whether there is one.", "rev-vdW-DF2, if every adsorbate crowds every other": "400 °C", "rev-vdW-DF2, if a metal atom can join or leave the film with one halogen, as at a kink": "400 °C", "what the precursor's own deposition leaves of each window if its carbon can also become graphite with no barrier": {"rev-vdW-DF2": "400 °C"}, "caveat": "Within rev-vdW-DF2's window, a long dose of the precursor by itself favours solid C. It might go on decomposing on that solid, which the model can't show, so a real window may end far lower.", "solids_within_a_cycle": "At 400 °C rev-vdW-DF2 favours solid C after Ru(acac)3, by 1.03 eV an atom; and SiO2 after SiHCl3, by 0.60 eV an atom. The model keeps such atoms on top, for another dose to remove, so a real film may be less pure, or that solid.", "self-limited growth, without the window's other conditions": {"rev-vdW-DF2": "275 to 400 °C", "r²SCAN+rVV10": "325 to 400 °C", "optB88-vdW": "none", "RPBE": "none"}}}